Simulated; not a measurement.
{"formula": "RbLiTeO3·2H2O", "space_group": "P1", "property": "orbital make-up of the electronic states", "method": {"name": "r²SCAN, with Löwdin's projections of the states", "program": "our DFT code", "known_error": "In our tests on 61 crystals, our DFT code and VASP agreed within 0.05 eV on a centre and 1 point on a share nine times in ten, but another choice of orbitals often changes a share by 10 to 60% of itself, and typically moves a centre by 0.1 eV, or by 0.3 for an early metal's d and 0.7 for a metal's p."}, "notes": ["Our DFT code projects the states on free atoms' orbitals, made orthogonal by Löwdin's method, and our own script averages over energy, so counts and shares are approximate.", "A shell's centre is the mean energy of the middle 80% of its filled states, over all its element's atoms, and its marks are the means around their 10% and 90% points. Its count includes its share of the bonds, so a formally empty shell has one too.", "What a shell has below the lowest energy that is counted, as in the 2s bands of N, O and F, is left out, so its count can be short.", "Energies are from the valence-band top, and states are counted down to −12 eV, or −17 for Rb 4p and Te 5s. A shell may have gaps between its marks, so its centre is a mean and needn't be a level. Weight in a distant band can pull a mark far out, and the centre too.", "The shares of the highest filled and the lowest empty state are means over any states that are degenerate with them. Those within 0.3 eV can differ, since a flatter band nearby can outweigh that state.", "The rest of the states lies in shells that aren't named, such as most elements' outer s, or in no orbital, as between the atoms. At the lowest empty state it is so large that the named shells are a poor description. Most metals' empty p shells aren't projected on, so their neighbours' counts and shares take in part of that weight.", "These states are calculated without spin–orbit coupling, which would split Rb 4p and Te 5p.", "The remaining notes are on the crystal's structure and ground state.", "The gap in r²SCAN is typically 20 to 30% too narrow, by our tests."], "values": {"filled_shells": {"Rb 4p": {"electrons_per_atom": 6.0, "centre_eV": -9.32, "lower_mark_eV": -9.4, "upper_mark_eV": -9.1}, "H 1s": {"electrons_per_atom": 0.4, "centre_eV": -6.8, "lower_mark_eV": -8.0, "upper_mark_eV": -4.1}, "Te 5s": {"electrons_per_atom": 1.2, "centre_eV": -7.75, "lower_mark_eV": -9.3, "upper_mark_eV": -0.7}, "Te 5p": {"electrons_per_atom": 2.0, "centre_eV": -3.53, "lower_mark_eV": -5.5, "upper_mark_eV": -1.2}, "O 2p": {"electrons_per_atom": 5.1, "centre_eV": -2.63, "lower_mark_eV": -6.7, "upper_mark_eV": -0.7}}, "shares_within_0.3_eV_of_the_valence_band_top_percent": {"O 2p": 74, "Te 5p": 11, "Te 5s": 10, "H 1s": 1, "the rest": 4}, "shares_within_0.3_eV_of_the_conduction_band_bottom_percent": {"Te 5p": 37, "O 2p": 20, "H 1s": 4, "the rest": 38}, "shares_of_the_highest_filled_state_percent": {"O 2p": 73, "Te 5s": 11, "Te 5p": 11, "H 1s": 1, "the rest": 3}, "shares_of_the_lowest_empty_state_percent": {"Te 5p": 36, "O 2p": 17, "H 1s": 6, "the rest": 41}}, "structure": {"cell": {"a": 4.532, "b": 6.042, "c": 6.436, "alpha": 70.32, "beta": 75.23, "gamma": 89.33}, "sites": [["Rb", "1a", 0, 0, 0], ["Li", "1a", 0.312, 0.1959, 0.4127], ["H", "1a", 0.3722, 0.4407, 0.0209], ["H", "1a", 0.7244, 0.4408, 0.0173], ["H", "1a", 0.727, 0.237, 0.5967], ["H", "1a", 0.7519, -0.0027, 0.5705], ["Te", "1a", 0.2676, 0.6337, 0.5818], ["O", "1a", 0.053, 0.4012, 0.5375], ["O", "1a", 0.08, 0.9049, 0.4554], ["O", "1a", 0.0931, 0.5691, 0.8944], ["O", "1a", 0.5242, 0.3474, 0.0928], ["O", "1a", 0.5922, 0.0979, 0.6191]], "relaxed_in": "r²SCAN", "starting_structure": "a calculated one from the Alexandria database"}, "ground_state": {"method": "r²SCAN", "program": "our DFT code", "energy_above_hull_meV_per_atom": 6, "magnetic_order": "none"}, "notes_on_the_results": {"notes": ["The highest energy at which Rb 4p holds most of the states is −9.20 eV, and the next band begins 0.15 eV above that."]}, "run_times": {"this_property": ["Our DFT code, r²SCAN single point with density of states (12 atoms, 150 k-points, 1,300-point k-mesh for the density of states): 42 s on 16 vCPUs (Intel Xeon)."]}}